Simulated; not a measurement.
{"formula": "Li2TlMnCl6", "space_group": "P-1", "property": "orbital make-up of the electronic states", "method": {"name": "r²SCAN+U+rVV10 (U = 1.7 eV on Mn), with Löwdin's projections of the states", "program": "our DFT code", "known_error": "In our tests on eleven compounds of Cr to Ni, VASP's U, which acts on other orbitals than our DFT code's, gave the d states 1 to 9 points more of the valence edge, in one made the lowest empty state another band's, and moved the d states' centre up by up to 0.4 eV and the anion's p down by up to 0.6 in the five where those were compared, while another choice of orbitals often changes a share by 10 to 60% of itself."}, "notes": ["Our DFT code projects the states on free atoms' orbitals, made orthogonal by Löwdin's method, and our own script averages over energy, so counts and shares are approximate.", "A shell's centre is the mean energy of the middle 80% of its filled states, over all its element's atoms, and its marks are the means around their 10% and 90% points. Its count includes its share of the bonds, so a formally empty shell has one too.", "Energies are from the valence-band top, and states are counted down to −12 eV, or −17 for Tl 6s, Tl 6p and Cl 3p. A shell may have gaps between its marks, so its centre is a mean and needn't be a level. Weight in a distant band can pull a mark far out, and the centre too.", "The U lowers the filled states of the shell that it acts on and raises the empty ones, so these figures depend on its size.", "The shares of the highest filled and the lowest empty state are means over any states that are degenerate with them. Those within 0.3 eV can differ, since a flatter band nearby can outweigh that state.", "The rest of the states lies in shells that aren't named, such as most elements' outer s, or in no orbital, as between the atoms. Most metals' empty p shells aren't projected on, so their neighbours' counts and shares take in part of that weight.", "These states are calculated without spin–orbit coupling, which would split Tl 6p.", "The remaining notes are on the crystal's structure and ground state.", "In our tests on five chlorides and bromides, the gap in r²SCAN with a U was up to 1.5 eV too narrow.", "r²SCAN+U+rVV10 can choose the wrong magnetic order, or give one to a crystal that really has none."], "caution": "The crystal's structure or ground state is in some doubt; see the notes after the results.", "structure": {"cell": {"a": 6.14, "b": 6.204, "c": 8.17, "alpha": 69.66, "beta": 66.52, "gamma": 62.71}, "sites": [["Li", "2i", 0.1546, 0.166, 0.488], ["Tl", "1a", 0, 0, 0], ["Mn", "1h", 0.5, 0.5, 0.5], ["Cl", "2i", 0.1197, 0.4449, 0.6844], ["Cl", "2i", 0.2465, 0.8871, 0.3038], ["Cl", "2i", 0.4445, 0.7494, 0.6811]], "relaxed_in": "r²SCAN+U+rVV10 (U = 1.7 eV on Mn)", "starting_structure": "a calculated one from the Alexandria database"}, "values": {"filled_shells": {"Tl 6s": {"electrons_per_atom": 1.9, "centre_eV": -3.4, "lower_mark_eV": -5.2, "upper_mark_eV": -0.9}, "Tl 6p": {"electrons_per_atom": 0.7, "centre_eV": null, "lower_mark_eV": null, "upper_mark_eV": -1.7}, "Mn 3d": {"electrons_per_atom": 5.1, "centre_eV": -4.16, "lower_mark_eV": -5.2, "upper_mark_eV": -1.9}, "Cl 3p": {"electrons_per_atom": 5.6, "centre_eV": -2.48, "lower_mark_eV": -4.3, "upper_mark_eV": -1.2}}, "shares_within_0.3_eV_of_the_valence_band_top_percent": {"Cl 3p": 68, "Mn 3d": 18, "Tl 6s": 12, "Tl 6p": 1, "the rest": 1}, "shares_within_0.3_eV_of_the_conduction_band_bottom_percent": {"Cl 3p": 56, "Mn 3d": 38, "Tl 6p": 2, "Tl 6s": 1, "the rest": 3}, "shares_of_the_highest_filled_state_percent": {"Cl 3p": 68, "Mn 3d": 16, "Tl 6s": 15, "the rest": 1}, "shares_of_the_lowest_empty_state_percent": {"Cl 3p": 51, "Mn 3d": 40, "Tl 6p": 5, "the rest": 3}, "other_spins_edge_below_the_valence_band_top_eV": 0.62, "other_spins_edge_above_the_conduction_band_bottom_eV": 2.69, "top_and_bottom_have_opposite_spins": false}, "ground_state": {"method": "r²SCAN+U+rVV10", "program": "our DFT code", "energy_above_hull_meV_per_atom": 69, "magnetic_order": "ferromagnetic", "kind_of_order_is_decided_in_this_method": false}, "notes_on_the_results": {"notes": ["Part of Tl 6p lies far down, among the s bands, which pull its lower mark down to −15.0 eV, and can pull its centre too, which comes out at −5.57 eV, so neither is given as a value.", "The remaining notes are on the crystal's structure and ground state.", "The magnetic order is undecided, since the lowest states are too close to rank with confidence.", "The gap depends on the order: in r²SCAN+U+rVV10 and on the same k-points, another state, with opposed spins and no net moment, has a gap that is 0.18 eV wider.", "The electrons with a U may settle in several states, and this is the lowest that a search found in this cell."]}, "run_times": {"this_property": ["Our DFT code, r²SCAN+U+rVV10 single point with density of states (10 atoms, 144 k-points, 968-point k-mesh for the density of states, spin-polarised): 2.2 min on 16 vCPUs (Intel Xeon)."]}}